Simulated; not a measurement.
{"material": "amorphous CaSiO₃ on GaN", "family": "amorphous insulators on GaN and silicon carbide", "design": {"channel": "GaN", "host": "Si", "guest": "Ca", "share": 0.5, "nitrogen": 0}, "what": "one periodic stack of amorphous CaSiO₃ and GaN(0001), with two interfaces", "formula": "Ca24Ga120H18N120O81Si24", "method": "Quenched from the melt with the learned potential PET-MAD, and partly relaxed in r²SCAN with the channel's inner planes held. The barriers use this stack's line-up, HSE06 edges for the channel, and dielectric-dependent PBE0 edges for the vibrating glass. The channel is two mirrored halves, whose backs are capped with hydrogen and face each other across a gap.", "check_against_measurements": {"summary": "Barriers for holes were compared with 18 photoemission values from three groups, mostly of simple oxides on GaN. A change of insulator within one group's values was 0.63 eV off, against 1.03 eV for predicting no change, but among the metal oxides alone it was hardly better than predicting no change. Barriers for electrons failed the same check (1.6 eV off, no better than no change), and oxynitrides, the interface's own dipole and the other properties are unchecked.", "properties": {"barrier for holes": {"bar": "missed, with an error in a change of 0.63 eV, where 0.5 was allowed and predicting no change gives 1.03", "least_change_taken_as_resolved": "0.65 eV"}}, "failed": {"barrier for electrons": "an error in a change of 1.63 eV, against a bar of 0.50 and 1.60 for predicting no change"}}, "known_limit": "Against 12 measured cases on GaN and SiC, ten of this method's conduction edges were within about 0.8 eV, as often high as low. MgO's was about 3 eV too low, and that of an oxide of Al and Ti 1.5 eV too high. So a change in the barrier for electrons between insulators was no better than predicting none.", "caveats": ["By our own rule, a cell is partly crystallised if its cations' strongest Bragg peak is over half a perfect crystal's. Glassy ones have 0.15 to 0.4 of it, and some lie between.", "The hybrid's gaps of these glasses can miss those of real films by about 2 eV either way. Silica's is 9.9 eV against a measured 8.9 (Afanas'ev and Stesmans, 2000), and MgO's barriers on GaN are 2.3 eV for holes and 0.1 for electrons, against a measured 1.2 and 2.8 (Supardan and colleagues, 2019)."], "against_photoemission": "This very pair wasn't compared. In the check's SiO₂ on GaN, the barrier for holes is within 0.1 eV of the median of 2 series of measurements (whose values span 1.2 eV). This design may miss by another amount.", "quench_ps": 13.8, "partly_crystallised": false, "strongest_bragg_peak_of_the_cations": 0.216, "barriers_ev": {"electrons": 1.554, "holes": 2.635}, "r2scan_gap_at_one_k_point_ev": 2.283, "largest_force_left_ev_angstrom": 0.408, "structure_from_learned_potential": {"lattice_angstrom": [[9.567, 5.524, 0.0], [-9.567, 5.524, 0.0], [0.0, 0.0, 48.834]], "sites_fractional": [["Ga", 0.0023, 0.4994, 0.5773], ["Ga", 0.168, 0.832, 0.5715], ["Ga", 0.9993, 0.0004, 0.5733], ["Ga", 0.1803, 0.3479, 0.574], ["Ga", 0.3366, 0.6712, 0.5722], ["Ga", 0.3296, 0.1646, 0.5748], ["Ga", 0.5051, 0.5093, 0.574], ["Ga", 0.6683, 0.8348, 0.5733], ["Ga", 0.5052, 0.0011, 0.5756], ["Ga", 0.6527, 0.3271, 0.5777], ["Ga", 0.8354, 0.6691, 0.5766], ["Ga", 0.8366, 0.1711, 0.5744], ["N", 0.1644, 0.6637, 0.5611], ["N", 0.3391, 0.0022, 0.5615], ["N", 0.1663, 0.1714, 0.5619], ["N", 0.3406, 0.5084, 0.5589], ["N", 0.5032, 0.8375, 0.5604], ["N", 0.4945, 0.3345, 0.5624], ["N", 0.6735, 0.6718, 0.5607], ["N", 0.8364, 0.0039, 0.5607], ["N", 0.6669, 0.171, 0.5622], ["N", 0.8294, 0.4946, 0.5645], ["N", 0.0009, 0.8341, 0.5606], ["N", 0.0056, 0.3366, 0.5625], ["Ga", 0.1657, 0.6651, 0.5212], ["Ga", 0.3352, 0.0009, 0.5214], ["Ga", 0.1667, 0.1676, 0.5216], ["Ga", 0.3345, 0.5008, 0.5203], ["Ga", 0.5007, 0.8343, 0.521], ["Ga", 0.4997, 0.3337, 0.522], ["Ga", 0.668, 0.6674, 0.5214], ["Ga", 0.8339, 0.0006, 0.5212], ["Ga", 0.6663, 0.1676, 0.5221], ["Ga", 0.8325, 0.4988, 0.5232], ["Ga", 0.9989, 0.8327, 0.5211], ["Ga", 0.0009, 0.3341, 0.5221], ["N", 0.0, 0.5, 0.5083], ["N", 0.1667, 0.8333, 0.5083], ["N", 0.0, 0.0, 0.5083], ["N", 0.1667, 0.3333, 0.5083], ["N", 0.3333, 0.6667, 0.5083], ["N", 0.3333, 0.1667, 0.5083], ["N", 0.5, 0.5, 0.5083], ["N", 0.6667, 0.8333, 0.5083], ["N", 0.5, 0.0, 0.5083], ["N", 0.6667, 0.3333, 0.5083], ["N", 0.8333, 0.6667, 0.5083], ["N", 0.8333, 0.1667, 0.5083], ["Ga", 0.0, 0.5, 0.4682], ["Ga", 0.1667, 0.8333, 0.4682], ["Ga", 0.0, 0.0, 0.4682], ["Ga", 0.1667, 0.3333, 0.4682], ["Ga", 0.3333, 0.6667, 0.4682], ["Ga", 0.3333, 0.1667, 0.4682], ["Ga", 0.5, 0.5, 0.4682], ["Ga", 0.6667, 0.8333, 0.4682], ["Ga", 0.5, 0.0, 0.4682], ["Ga", 0.6667, 0.3333, 0.4682], ["Ga", 0.8333, 0.6667, 0.4682], ["Ga", 0.8333, 0.1667, 0.4682], ["N", 0.1667, 0.6667, 0.4551], ["N", 0.3333, 1.0, 0.4551], ["N", 0.1667, 0.1667, 0.4551], ["N", 0.3333, 0.5, 0.4551], ["N", 0.5, 0.8333, 0.4551], ["N", 0.5, 0.3333, 0.4551], ["N", 0.6667, 0.6667, 0.4551], ["N", 0.8333, 1.0, 0.4551], ["N", 0.6667, 0.1667, 0.4551], ["N", 0.8333, 0.5, 0.4551], ["N", 0.0, 0.8333, 0.4551], ["N", 1.0, 0.3333, 0.4551], ["Ga", 0.1667, 0.6667, 0.415], ["Ga", 0.3333, 1.0, 0.415], ["Ga", 0.1667, 0.1667, 0.415], ["Ga", 0.3333, 0.5, 0.415], ["Ga", 0.5, 0.8333, 0.415], ["Ga", 0.5, 0.3333, 0.415], ["Ga", 0.6667, 0.6667, 0.415], ["Ga", 0.8333, 1.0, 0.415], ["Ga", 0.6667, 0.1667, 0.415], ["Ga", 0.8333, 0.5, 0.415], ["Ga", 0.0, 0.8333, 0.415], ["Ga", 1.0, 0.3333, 0.415], ["N", 0.0, 0.5, 0.4019], ["N", 0.1667, 0.8333, 0.4019], ["N", 0.0, 0.0, 0.4019], ["N", 0.1667, 0.3333, 0.4019], ["N", 0.3333, 0.6667, 0.4019], ["N", 0.3333, 0.1667, 0.4019], ["N", 0.5, 0.5, 0.4019], ["N", 0.6667, 0.8333, 0.4019], ["N", 0.5, 0.0, 0.4019], ["N", 0.6667, 0.3333, 0.4019], ["N", 0.8333, 0.6667, 0.4019], ["N", 0.8333, 0.1667, 0.4019], ["Ga", 0.0, 0.5, 0.3618], ["Ga", 0.1667, 0.8333, 0.3618], ["Ga", 0.0, 0.0, 0.3618], ["Ga", 0.1667, 0.3333, 0.3618], ["Ga", 0.3333, 0.6667, 0.3618], ["Ga", 0.3333, 0.1667, 0.3618], ["Ga", 0.5, 0.5, 0.3618], ["Ga", 0.6667, 0.8333, 0.3618], ["Ga", 0.5, 0.0, 0.3618], ["Ga", 0.6667, 0.3333, 0.3618], ["Ga", 0.8333, 0.6667, 0.3618], ["Ga", 0.8333, 0.1667, 0.3618], ["N", 0.1667, 0.6667, 0.3487], ["N", 0.3333, 1.0, 0.3487], ["N", 0.1667, 0.1667, 0.3487], ["N", 0.3333, 0.5, 0.3487], ["N", 0.5, 0.8333, 0.3487], ["N", 0.5, 0.3333, 0.3487], ["N", 0.6667, 0.6667, 0.3487], ["N", 0.8333, 1.0, 0.3487], ["N", 0.6667, 0.1667, 0.3487], ["N", 0.8333, 0.5, 0.3487], ["N", 0.0, 0.8333, 0.3487], ["N", 1.0, 0.3333, 0.3487], ["H", 0.3333, 1.0, 0.3278], ["H", 0.1667, 0.1667, 0.3278], ["H", 0.3333, 0.5, 0.3278], ["H", 0.5, 0.8333, 0.3278], ["H", 0.6667, 0.6667, 0.3278], ["H", 0.6667, 0.1667, 0.3278], ["H", 0.8333, 0.5, 0.3278], ["H", 0.0, 0.8333, 0.3278], ["H", 1.0, 0.3333, 0.3278], ["Ga", 0.9957, 0.4917, 0.9995], ["Ga", 0.163, 0.8328, 0.9986], ["Ga", 0.9973, 0.9982, 0.0003], ["Ga", 0.1617, 0.3299, 0.9989], ["Ga", 0.3307, 0.6668, 0.0002], ["Ga", 0.3351, 0.1652, 0.9992], ["Ga", 0.4972, 0.5014, 0.9996], ["Ga", 0.6645, 0.8322, 0.0002], ["Ga", 0.4979, 0.9971, 0.0036], ["Ga", 0.6686, 0.3343, 0.0009], ["Ga", 0.8314, 0.6639, 0.9971], ["Ga", 0.8315, 0.1657, 0.0013], ["N", 0.1636, 0.6649, 0.0124], ["N", 0.3295, 0.9986, 0.0137], ["N", 0.1686, 0.1649, 0.0124], ["N", 0.3285, 0.4972, 0.0125], ["N", 0.4973, 0.8303, 0.0143], ["N", 0.4993, 0.3354, 0.0124], ["N", 0.6659, 0.6646, 0.0124], ["N", 0.83, 0.9966, 0.0135], ["N", 0.6664, 0.1667, 0.0144], ["N", 0.8325, 0.5008, 0.0128], ["N", 0.9945, 0.8305, 0.0123], ["N", 0.999, 0.3291, 0.0145], ["Ga", 0.1662, 0.6665, 0.0525], ["Ga", 0.3317, 0.9997, 0.0533], ["Ga", 0.1672, 0.1667, 0.0526], ["Ga", 0.3323, 0.4993, 0.0527], ["Ga", 0.4997, 0.8324, 0.0537], ["Ga", 0.4997, 0.3337, 0.0527], ["Ga", 0.6674, 0.6663, 0.0525], ["Ga", 0.8329, 0.9994, 0.0532], ["Ga", 0.6676, 0.1673, 0.0538], ["Ga", 0.8338, 0.501, 0.0527], ["Ga", 0.9989, 0.8324, 0.0524], ["Ga", 0.0005, 0.3333, 0.0534], ["N", 0.0, 0.5, 0.0663], ["N", 0.1667, 0.8333, 0.0663], ["N", 0.0, 0.0, 0.0663], ["N", 0.1667, 0.3333, 0.0663], ["N", 0.3333, 0.6667, 0.0663], ["N", 0.3333, 0.1667, 0.0663], ["N", 0.5, 0.5, 0.0663], ["N", 0.6667, 0.8333, 0.0663], ["N", 0.5, 0.0, 0.0663], ["N", 0.6667, 0.3333, 0.0663], ["N", 0.8333, 0.6667, 0.0663], ["N", 0.8333, 0.1667, 0.0663], ["Ga", 0.0, 0.5, 0.1064], ["Ga", 0.1667, 0.8333, 0.1064], ["Ga", 0.0, 0.0, 0.1064], ["Ga", 0.1667, 0.3333, 0.1064], ["Ga", 0.3333, 0.6667, 0.1064], ["Ga", 0.3333, 0.1667, 0.1064], ["Ga", 0.5, 0.5, 0.1064], ["Ga", 0.6667, 0.8333, 0.1064], ["Ga", 0.5, 0.0, 0.1064], ["Ga", 0.6667, 0.3333, 0.1064], ["Ga", 0.8333, 0.6667, 0.1064], ["Ga", 0.8333, 0.1667, 0.1064], ["N", 0.1667, 0.6667, 0.1195], ["N", 0.3333, 1.0, 0.1195], ["N", 0.1667, 0.1667, 0.1195], ["N", 0.3333, 0.5, 0.1195], ["N", 0.5, 0.8333, 0.1195], ["N", 0.5, 0.3333, 0.1195], ["N", 0.6667, 0.6667, 0.1195], ["N", 0.8333, 1.0, 0.1195], ["N", 0.6667, 0.1667, 0.1195], ["N", 0.8333, 0.5, 0.1195], ["N", 0.0, 0.8333, 0.1195], ["N", 1.0, 0.3333, 0.1195], ["Ga", 0.1667, 0.6667, 0.1596], ["Ga", 0.3333, 1.0, 0.1596], ["Ga", 0.1667, 0.1667, 0.1596], ["Ga", 0.3333, 0.5, 0.1596], ["Ga", 0.5, 0.8333, 0.1596], ["Ga", 0.5, 0.3333, 0.1596], ["Ga", 0.6667, 0.6667, 0.1596], ["Ga", 0.8333, 1.0, 0.1596], ["Ga", 0.6667, 0.1667, 0.1596], ["Ga", 0.8333, 0.5, 0.1596], ["Ga", 0.0, 0.8333, 0.1596], ["Ga", 1.0, 0.3333, 0.1596], ["N", 0.0, 0.5, 0.1727], ["N", 0.1667, 0.8333, 0.1727], ["N", 0.0, 0.0, 0.1727], ["N", 0.1667, 0.3333, 0.1727], ["N", 0.3333, 0.6667, 0.1727], ["N", 0.3333, 0.1667, 0.1727], ["N", 0.5, 0.5, 0.1727], ["N", 0.6667, 0.8333, 0.1727], ["N", 0.5, 0.0, 0.1727], ["N", 0.6667, 0.3333, 0.1727], ["N", 0.8333, 0.6667, 0.1727], ["N", 0.8333, 0.1667, 0.1727], ["Ga", 0.0, 0.5, 0.2127], ["Ga", 0.1667, 0.8333, 0.2127], ["Ga", 0.0, 0.0, 0.2127], ["Ga", 0.1667, 0.3333, 0.2127], ["Ga", 0.3333, 0.6667, 0.2127], ["Ga", 0.3333, 0.1667, 0.2127], ["Ga", 0.5, 0.5, 0.2127], ["Ga", 0.6667, 0.8333, 0.2127], ["Ga", 0.5, 0.0, 0.2127], ["Ga", 0.6667, 0.3333, 0.2127], ["Ga", 0.8333, 0.6667, 0.2127], ["Ga", 0.8333, 0.1667, 0.2127], ["N", 0.1667, 0.6667, 0.2258], ["N", 0.3333, 1.0, 0.2258], ["N", 0.1667, 0.1667, 0.2258], ["N", 0.3333, 0.5, 0.2258], ["N", 0.5, 0.8333, 0.2258], ["N", 0.5, 0.3333, 0.2258], ["N", 0.6667, 0.6667, 0.2258], ["N", 0.8333, 1.0, 0.2258], ["N", 0.6667, 0.1667, 0.2258], ["N", 0.8333, 0.5, 0.2258], ["N", 0.0, 0.8333, 0.2258], ["N", 1.0, 0.3333, 0.2258], ["H", 0.3333, 1.0, 0.2467], ["H", 0.1667, 0.1667, 0.2467], ["H", 0.3333, 0.5, 0.2467], ["H", 0.5, 0.8333, 0.2467], ["H", 0.6667, 0.6667, 0.2467], ["H", 0.6667, 0.1667, 0.2467], ["H", 0.8333, 0.5, 0.2467], ["H", 0.0, 0.8333, 0.2467], ["H", 1.0, 0.3333, 0.2467], ["O", 0.1124, 0.3779, 0.6559], ["O", 0.7722, 0.115, 0.7186], ["O", 0.0551, 0.0957, 0.6782], ["O", 0.3513, 0.6765, 0.9615], ["Ca", 0.9194, 0.6176, 0.8713], ["O", 0.6353, 0.3968, 0.6654], ["O", 0.1513, 0.8329, 0.962], ["O", 0.248, 0.1796, 0.9021], ["O", 0.2593, 0.045, 0.6996], ["O", 0.4862, 0.6297, 0.8555], ["O", 0.3795, 0.1737, 0.9607], ["Si", 0.1115, 0.0279, 0.8228], ["Ca", 0.552, 0.5519, 0.8189], ["O", 0.5024, 0.0163, 0.9662], ["Ca", 0.363, 0.1865, 0.742], ["O", 0.3912, 0.3213, 0.6506], ["Ca", 0.8373, 0.329, 0.9317], ["Si", 0.8303, 0.7829, 0.7077], ["O", 0.7937, 0.4666, 0.7602], ["Ca", 0.0899, 0.9391, 0.9324], ["O", 0.451, 0.1205, 0.6574], ["Ca", 0.3263, 0.8252, 0.6408], ["O", 0.7581, 0.6571, 0.7871], ["O", 0.3332, 0.015, 0.8746], ["Ca", 0.1317, 0.6448, 0.9414], ["O", 0.7113, 0.0025, 0.6561], ["O", 0.0606, 0.3651, 0.7716], ["O", 0.5948, 0.3049, 0.6153], ["O", 0.6531, 0.3041, 0.9632], ["O", 0.7478, 0.9803, 0.7657], ["O", 0.2726, 0.0581, 0.8158], ["O", 0.0863, 0.3739, 0.7161], ["O", 0.0147, 0.9825, 0.6122], ["O", 0.8836, 0.7721, 0.9083], ["O", 0.992, 0.0206, 0.9623], ["O", 0.847, 0.1594, 0.9638], ["O", 0.6888, 0.8756, 0.6103], ["Ca", 0.87, 0.1039, 0.8035], ["Si", 0.9855, 0.1596, 0.9515], ["Si", 0.2667, 0.8451, 0.8791], ["O", 0.7744, 0.6583, 0.8405], ["Si", 0.8344, 0.0398, 0.7383], ["O", 0.7932, 0.6726, 0.7324], ["O", 0.3858, 0.2533, 0.8551], ["Ca", 0.9118, 0.4249, 0.7933], ["O", 0.9884, 0.5283, 0.834], ["O", 0.4446, 0.5924, 0.7754], ["O", 0.1547, 0.6319, 0.6589], ["Si", 0.4924, 0.6705, 0.9508], ["Si", 0.829, 0.7663, 0.815], ["O", 0.2473, 0.4027, 0.6098], ["O", 0.1335, 0.294, 0.9617], ["O", 0.658, 0.531, 0.9133], ["O", 0.0042, 0.487, 0.6149], ["Si", 0.4292, 0.5077, 0.7479], ["Si", 0.7284, 0.5658, 0.7579], ["Ca", 0.6088, 0.8966, 0.6936], ["Ca", 0.2131, 0.3842, 0.8041], ["Ca", 0.4839, 0.9046, 0.9271], ["Ca", 0.6601, 0.7052, 0.8887], ["Si", 0.1506, 0.9671, 0.6209], ["O", 0.8187, 0.6557, 0.9595], ["O", 0.2605, 0.8157, 0.9107], ["O", 0.2739, 0.3499, 0.749], ["Ca", 0.8035, 0.4836, 0.6353], ["O", 0.5118, 0.1762, 0.7116], ["O", 0.2805, 0.1169, 0.6115], ["O", 0.6266, 0.8085, 0.9634], ["Ca", 0.8122, 0.8214, 0.6382], ["O", 0.5174, 0.5626, 0.6099], ["O", 0.5009, 0.6997, 0.9182], ["O", 0.3459, 0.6729, 0.6099], ["O", 0.9649, 0.3806, 0.8809], ["Ca", 0.0786, 0.2466, 0.8838], ["Ca", 0.9222, 0.222, 0.6807], ["Ca", 0.694, 0.2502, 0.7387], ["O", 0.4151, 0.9156, 0.6878], ["O", 0.7543, 0.8593, 0.8153], ["Si", 0.3561, 0.6528, 0.8499], ["O", 0.2089, 0.5109, 0.8586], ["Si", 0.4165, 0.063, 0.689], ["O", 0.9939, 0.8488, 0.6999], ["O", 0.1336, 0.7792, 0.8597], ["O", 0.1714, 0.8424, 0.6093], ["O", 0.0022, 0.8637, 0.8142], ["Si", 0.3773, 0.5532, 0.6228], ["O", 0.495, 0.9698, 0.8034], ["O", 0.3405, 0.6715, 0.8173], ["O", 0.4789, 0.5223, 0.961], ["O", 0.4045, 0.5922, 0.6552], ["O", 0.0853, 0.1333, 0.8058], ["O", 0.8167, 0.1537, 0.6116], ["Si", 0.6851, 0.0115, 0.6237], ["Si", 0.2745, 0.1227, 0.8742], ["Si", 0.1025, 0.3125, 0.7442], ["O", 0.9848, 0.4625, 0.9635], ["Si", 0.4044, 0.2215, 0.8231], ["O", 0.5422, 0.1464, 0.9208], ["Ca", 0.2747, 0.8381, 0.82], ["O", 0.73, 0.7258, 0.6814], ["O", 0.9013, 0.4017, 0.6637], ["Ca", 0.4504, 0.3581, 0.9286], ["Si", 0.5722, 0.133, 0.7949], ["O", 0.0039, 0.139, 0.7437], ["O", 0.5331, 0.9908, 0.6135], ["O", 0.5566, 0.4658, 0.7503], ["O", 0.3956, 0.3388, 0.8059], ["Ca", 0.5586, 0.8188, 0.7895], ["Ca", 0.5283, 0.5112, 0.6786], ["Si", 0.8155, 0.6263, 0.927], ["Si", 0.0477, 0.4771, 0.6471], ["O", 0.8036, 0.9062, 0.719], ["Ca", 0.2456, 0.546, 0.6895], ["O", 0.5487, 0.2208, 0.8201], ["O", 0.9095, 0.5569, 0.9175], ["Si", 0.5175, 0.1578, 0.9527], ["O", 0.8352, 0.6732, 0.6134], ["O", 0.5029, 0.154, 0.7676], ["O", 0.1221, 0.0587, 0.8564], ["O", 0.4354, 0.5739, 0.7182], ["O", 0.7396, 0.2061, 0.7905], ["O", 0.0126, 0.3033, 0.8319], ["Ca", 0.1738, 0.2299, 0.6399], ["O", 0.9638, 0.1564, 0.9191], ["Si", 0.1089, 0.9885, 0.6836], ["Si", 0.5131, 0.2833, 0.6458], ["Si", 0.0337, 0.4329, 0.8513], ["O", 0.1381, 0.9387, 0.6537], ["O", 0.3754, 0.7996, 0.8642]]}, "structure_after_r2scan": {"lattice_angstrom": [[9.567, 5.524, 0.0], [-9.567, 5.524, 0.0], [0.0, 0.0, 48.834]], "sites_fractional": [["Ga", 0.0042, 0.5002, 0.5767], ["Ga", 0.1697, 0.8328, 0.5715], ["Ga", 0.002, 0.002, 0.5734], ["Ga", 0.1822, 0.3484, 0.5741], ["Ga", 0.3383, 0.6718, 0.5721], ["Ga", 0.3323, 0.1656, 0.5749], ["Ga", 0.5069, 0.5099, 0.5741], ["Ga", 0.6698, 0.8354, 0.5731], ["Ga", 0.5066, 0.0018, 0.5754], ["Ga", 0.6551, 0.3281, 0.5778], ["Ga", 0.8373, 0.6714, 0.5768], ["Ga", 0.8383, 0.1717, 0.5741], ["N", 0.1665, 0.6649, 0.5611], ["N", 0.3406, 0.0029, 0.5615], ["N", 0.1689, 0.1724, 0.562], ["N", 0.3424, 0.5091, 0.559], ["N", 0.5048, 0.8383, 0.5604], ["N", 0.4968, 0.3353, 0.5625], ["N", 0.6748, 0.6723, 0.5608], ["N", 0.8385, 0.0045, 0.5608], ["N", 0.6686, 0.1718, 0.5622], ["N", 0.8311, 0.4963, 0.5647], ["N", 0.0031, 0.8357, 0.5608], ["N", 0.0075, 0.3372, 0.5624], ["Ga", 0.166, 0.6654, 0.5211], ["Ga", 0.3354, 0.001, 0.5214], ["Ga", 0.167, 0.1677, 0.5216], ["Ga", 0.3347, 0.501, 0.5203], ["Ga", 0.5008, 0.8344, 0.5209], ["Ga", 0.4999, 0.3338, 0.522], ["Ga", 0.6681, 0.6675, 0.5213], ["Ga", 0.8342, 0.0007, 0.5211], ["Ga", 0.6665, 0.1677, 0.522], ["Ga", 0.8325, 0.4991, 0.5232], ["Ga", 0.9991, 0.8329, 0.5212], ["Ga", 0.0012, 0.3341, 0.5219], ["N", 0.0, 0.5, 0.5083], ["N", 0.1667, 0.8333, 0.5083], ["N", 0.0, 0.0, 0.5083], ["N", 0.1667, 0.3333, 0.5083], ["N", 0.3333, 0.6667, 0.5083], ["N", 0.3333, 0.1667, 0.5083], ["N", 0.5, 0.5, 0.5083], ["N", 0.6667, 0.8333, 0.5083], ["N", 0.5, 0.0, 0.5083], ["N", 0.6667, 0.3333, 0.5083], ["N", 0.8333, 0.6667, 0.5083], ["N", 0.8333, 0.1667, 0.5083], ["Ga", 0.0, 0.5, 0.4682], ["Ga", 0.1667, 0.8333, 0.4682], ["Ga", 0.0, 0.0, 0.4682], ["Ga", 0.1667, 0.3333, 0.4682], ["Ga", 0.3333, 0.6667, 0.4682], ["Ga", 0.3333, 0.1667, 0.4682], ["Ga", 0.5, 0.5, 0.4682], ["Ga", 0.6667, 0.8333, 0.4682], ["Ga", 0.5, 0.0, 0.4682], ["Ga", 0.6667, 0.3333, 0.4682], ["Ga", 0.8333, 0.6667, 0.4682], ["Ga", 0.8333, 0.1667, 0.4682], ["N", 0.1667, 0.6667, 0.4551], ["N", 0.3333, 1.0, 0.4551], ["N", 0.1667, 0.1667, 0.4551], ["N", 0.3333, 0.5, 0.4551], ["N", 0.5, 0.8333, 0.4551], ["N", 0.5, 0.3333, 0.4551], ["N", 0.6667, 0.6667, 0.4551], ["N", 0.8333, 1.0, 0.4551], ["N", 0.6667, 0.1667, 0.4551], ["N", 0.8333, 0.5, 0.4551], ["N", 0.0, 0.8333, 0.4551], ["N", 1.0, 0.3333, 0.4551], ["Ga", 0.1667, 0.6667, 0.415], ["Ga", 0.3333, 1.0, 0.415], ["Ga", 0.1667, 0.1667, 0.415], ["Ga", 0.3333, 0.5, 0.415], ["Ga", 0.5, 0.8333, 0.415], ["Ga", 0.5, 0.3333, 0.415], ["Ga", 0.6667, 0.6667, 0.415], ["Ga", 0.8333, 1.0, 0.415], ["Ga", 0.6667, 0.1667, 0.415], ["Ga", 0.8333, 0.5, 0.415], ["Ga", 0.0, 0.8333, 0.415], ["Ga", 1.0, 0.3333, 0.415], ["N", 0.0, 0.5, 0.4019], ["N", 0.1667, 0.8333, 0.4019], ["N", 0.0, 0.0, 0.4019], ["N", 0.1667, 0.3333, 0.4019], ["N", 0.3333, 0.6667, 0.4019], ["N", 0.3333, 0.1667, 0.4019], ["N", 0.5, 0.5, 0.4019], ["N", 0.6667, 0.8333, 0.4019], ["N", 0.5, 0.0, 0.4019], ["N", 0.6667, 0.3333, 0.4019], ["N", 0.8333, 0.6667, 0.4019], ["N", 0.8333, 0.1667, 0.4019], ["Ga", 0.0, 0.5, 0.3618], ["Ga", 0.1667, 0.8333, 0.3618], ["Ga", 0.0, 0.0, 0.3618], ["Ga", 0.1667, 0.3333, 0.3618], ["Ga", 0.3333, 0.6667, 0.3618], ["Ga", 0.3333, 0.1667, 0.3618], ["Ga", 0.5, 0.5, 0.3618], ["Ga", 0.6667, 0.8333, 0.3618], ["Ga", 0.5, 0.0, 0.3618], ["Ga", 0.6667, 0.3333, 0.3618], ["Ga", 0.8333, 0.6667, 0.3618], ["Ga", 0.8333, 0.1667, 0.3618], ["N", 0.1667, 0.6667, 0.3487], ["N", 0.3333, 1.0, 0.3487], ["N", 0.1667, 0.1667, 0.3487], ["N", 0.3333, 0.5, 0.3487], ["N", 0.5, 0.8333, 0.3487], ["N", 0.5, 0.3333, 0.3487], ["N", 0.6667, 0.6667, 0.3487], ["N", 0.8333, 1.0, 0.3487], ["N", 0.6667, 0.1667, 0.3487], ["N", 0.8333, 0.5, 0.3487], ["N", 0.0, 0.8333, 0.3487], ["N", 1.0, 0.3333, 0.3487], ["H", 0.3333, 1.0, 0.3278], ["H", 0.1667, 0.1667, 0.3278], ["H", 0.3333, 0.5, 0.3278], ["H", 0.5, 0.8333, 0.3278], ["H", 0.6667, 0.6667, 0.3278], ["H", 0.6667, 0.1667, 0.3278], ["H", 0.8333, 0.5, 0.3278], ["H", 0.0, 0.8333, 0.3278], ["H", 1.0, 0.3333, 0.3278], ["Ga", 0.994, 0.49, 0.9995], ["Ga", 0.1595, 0.8303, 0.9984], ["Ga", 0.9953, 0.9951, 0.0013], ["Ga", 0.1596, 0.3267, 0.9986], ["Ga", 0.3278, 0.6645, 0.0006], ["Ga", 0.3338, 0.1632, 0.9995], ["Ga", 0.4945, 0.499, 0.9999], ["Ga", 0.6615, 0.8297, 0.9999], ["Ga", 0.4961, 0.9955, 0.0036], ["Ga", 0.667, 0.3317, 0.0008], ["Ga", 0.8283, 0.6612, 0.9967], ["Ga", 0.8302, 0.1639, 0.0015], ["N", 0.1615, 0.6634, 0.0124], ["N", 0.3272, 0.9961, 0.0135], ["N", 0.1674, 0.1632, 0.0125], ["N", 0.3257, 0.4948, 0.0125], ["N", 0.4954, 0.8286, 0.0142], ["N", 0.4984, 0.3338, 0.0123], ["N", 0.6639, 0.6629, 0.0122], ["N", 0.8272, 0.9943, 0.0136], ["N", 0.6651, 0.1649, 0.0144], ["N", 0.8306, 0.499, 0.0125], ["N", 0.9915, 0.8269, 0.0125], ["N", 0.9982, 0.3274, 0.0143], ["Ga", 0.1659, 0.6665, 0.0525], ["Ga", 0.3313, 0.9993, 0.0532], ["Ga", 0.1673, 0.1669, 0.0527], ["Ga", 0.3317, 0.4989, 0.0528], ["Ga", 0.4997, 0.8323, 0.0537], ["Ga", 0.4998, 0.3336, 0.0528], ["Ga", 0.6674, 0.6663, 0.0524], ["Ga", 0.8322, 0.9991, 0.0533], ["Ga", 0.6674, 0.1671, 0.0538], ["Ga", 0.8335, 0.5009, 0.0526], ["Ga", 0.9985, 0.8317, 0.0525], ["Ga", 0.0005, 0.3332, 0.0534], ["N", 0.0, 0.5, 0.0663], ["N", 0.1667, 0.8333, 0.0663], ["N", 0.0, 0.0, 0.0663], ["N", 0.1667, 0.3333, 0.0663], ["N", 0.3333, 0.6667, 0.0663], ["N", 0.3333, 0.1667, 0.0663], ["N", 0.5, 0.5, 0.0663], ["N", 0.6667, 0.8333, 0.0663], ["N", 0.5, 0.0, 0.0663], ["N", 0.6667, 0.3333, 0.0663], ["N", 0.8333, 0.6667, 0.0663], ["N", 0.8333, 0.1667, 0.0663], ["Ga", 0.0, 0.5, 0.1064], ["Ga", 0.1667, 0.8333, 0.1064], ["Ga", 0.0, 0.0, 0.1064], ["Ga", 0.1667, 0.3333, 0.1064], ["Ga", 0.3333, 0.6667, 0.1064], ["Ga", 0.3333, 0.1667, 0.1064], ["Ga", 0.5, 0.5, 0.1064], ["Ga", 0.6667, 0.8333, 0.1064], ["Ga", 0.5, 0.0, 0.1064], ["Ga", 0.6667, 0.3333, 0.1064], ["Ga", 0.8333, 0.6667, 0.1064], ["Ga", 0.8333, 0.1667, 0.1064], ["N", 0.1667, 0.6667, 0.1195], ["N", 0.3333, 1.0, 0.1195], ["N", 0.1667, 0.1667, 0.1195], ["N", 0.3333, 0.5, 0.1195], ["N", 0.5, 0.8333, 0.1195], ["N", 0.5, 0.3333, 0.1195], ["N", 0.6667, 0.6667, 0.1195], ["N", 0.8333, 1.0, 0.1195], ["N", 0.6667, 0.1667, 0.1195], ["N", 0.8333, 0.5, 0.1195], ["N", 0.0, 0.8333, 0.1195], ["N", 1.0, 0.3333, 0.1195], ["Ga", 0.1667, 0.6667, 0.1596], ["Ga", 0.3333, 1.0, 0.1596], ["Ga", 0.1667, 0.1667, 0.1596], ["Ga", 0.3333, 0.5, 0.1596], ["Ga", 0.5, 0.8333, 0.1596], ["Ga", 0.5, 0.3333, 0.1596], ["Ga", 0.6667, 0.6667, 0.1596], ["Ga", 0.8333, 1.0, 0.1596], ["Ga", 0.6667, 0.1667, 0.1596], ["Ga", 0.8333, 0.5, 0.1596], ["Ga", 0.0, 0.8333, 0.1596], ["Ga", 1.0, 0.3333, 0.1596], ["N", 0.0, 0.5, 0.1727], ["N", 0.1667, 0.8333, 0.1727], ["N", 0.0, 0.0, 0.1727], ["N", 0.1667, 0.3333, 0.1727], ["N", 0.3333, 0.6667, 0.1727], ["N", 0.3333, 0.1667, 0.1727], ["N", 0.5, 0.5, 0.1727], ["N", 0.6667, 0.8333, 0.1727], ["N", 0.5, 0.0, 0.1727], ["N", 0.6667, 0.3333, 0.1727], ["N", 0.8333, 0.6667, 0.1727], ["N", 0.8333, 0.1667, 0.1727], ["Ga", 0.0, 0.5, 0.2127], ["Ga", 0.1667, 0.8333, 0.2127], ["Ga", 0.0, 0.0, 0.2127], ["Ga", 0.1667, 0.3333, 0.2127], ["Ga", 0.3333, 0.6667, 0.2127], ["Ga", 0.3333, 0.1667, 0.2127], ["Ga", 0.5, 0.5, 0.2127], ["Ga", 0.6667, 0.8333, 0.2127], ["Ga", 0.5, 0.0, 0.2127], ["Ga", 0.6667, 0.3333, 0.2127], ["Ga", 0.8333, 0.6667, 0.2127], ["Ga", 0.8333, 0.1667, 0.2127], ["N", 0.1667, 0.6667, 0.2258], ["N", 0.3333, 1.0, 0.2258], ["N", 0.1667, 0.1667, 0.2258], ["N", 0.3333, 0.5, 0.2258], ["N", 0.5, 0.8333, 0.2258], ["N", 0.5, 0.3333, 0.2258], ["N", 0.6667, 0.6667, 0.2258], ["N", 0.8333, 1.0, 0.2258], ["N", 0.6667, 0.1667, 0.2258], ["N", 0.8333, 0.5, 0.2258], ["N", 0.0, 0.8333, 0.2258], ["N", 1.0, 0.3333, 0.2258], ["H", 0.3333, 1.0, 0.2467], ["H", 0.1667, 0.1667, 0.2467], ["H", 0.3333, 0.5, 0.2467], ["H", 0.5, 0.8333, 0.2467], ["H", 0.6667, 0.6667, 0.2467], ["H", 0.6667, 0.1667, 0.2467], ["H", 0.8333, 0.5, 0.2467], ["H", 0.0, 0.8333, 0.2467], ["H", 1.0, 0.3333, 0.2467], ["O", 0.1154, 0.3781, 0.6556], ["O", 0.7791, 0.0918, 0.7139], ["O", 0.0595, 0.0949, 0.6783], ["O", 0.3432, 0.6716, 0.9617], ["Ca", 0.8912, 0.5913, 0.8695], ["O", 0.6452, 0.4088, 0.6654], ["O", 0.1391, 0.8247, 0.9618], ["O", 0.2174, 0.1317, 0.901], ["O", 0.2682, 0.0473, 0.6999], ["O", 0.47, 0.613, 0.8518], ["O", 0.3814, 0.1747, 0.9611], ["Si", 0.0913, 0.0028, 0.82], ["Ca", 0.5417, 0.5499, 0.8141], ["O", 0.4983, 0.0131, 0.9662], ["Ca", 0.3863, 0.1938, 0.7434], ["O", 0.3983, 0.3243, 0.6519], ["Ca", 0.8373, 0.3227, 0.9321], ["Si", 0.8362, 0.7827, 0.7087], ["O", 0.7856, 0.4412, 0.7557], ["Ca", 0.0562, 0.9138, 0.932], ["O", 0.4661, 0.1297, 0.659], ["Ca", 0.3285, 0.8228, 0.6407], ["O", 0.7616, 0.6359, 0.782], ["O", 0.3144, 0.9857, 0.869], ["Ca", 0.1249, 0.6399, 0.9408], ["O", 0.7154, 0.0031, 0.6554], ["O", 0.0711, 0.3721, 0.7722], ["O", 0.6012, 0.3098, 0.6159], ["O", 0.6549, 0.298, 0.9631], ["O", 0.7428, 0.0192, 0.7641], ["O", 0.2576, 0.0482, 0.8128], ["O", 0.0845, 0.3765, 0.7165], ["O", 0.0226, 0.9884, 0.6125], ["O", 0.8515, 0.7486, 0.9066], ["O", 0.9851, 0.0106, 0.9635], ["O", 0.847, 0.1571, 0.9639], ["O", 0.6906, 0.8753, 0.6101], ["Ca", 0.8387, 0.09, 0.8072], ["Si", 0.9809, 0.1487, 0.9518], ["Si", 0.2475, 0.8175, 0.879], ["O", 0.7611, 0.637, 0.8356], ["Si", 0.841, 0.0384, 0.7383], ["O", 0.788, 0.6422, 0.7264], ["O", 0.3495, 0.2279, 0.854], ["Ca", 0.9283, 0.4543, 0.7905], ["O", 0.9436, 0.4748, 0.8363], ["O", 0.4547, 0.5935, 0.773], ["O", 0.1558, 0.6304, 0.6586], ["Si", 0.4825, 0.6633, 0.9509], ["Si", 0.819, 0.743, 0.8099], ["O", 0.2495, 0.4029, 0.61], ["O", 0.1314, 0.2844, 0.9611], ["O", 0.6315, 0.5078, 0.9145], ["O", 0.0087, 0.4894, 0.6143], ["Si", 0.4295, 0.5038, 0.7459], ["Si", 0.7245, 0.5431, 0.7531], ["Ca", 0.6103, 0.8846, 0.6917], ["Ca", 0.1838, 0.3461, 0.8079], ["Ca", 0.4774, 0.8995, 0.9276], ["Ca", 0.6292, 0.6753, 0.888], ["Si", 0.1574, 0.9702, 0.621], ["O", 0.8108, 0.6493, 0.9587], ["O", 0.2557, 0.8145, 0.9111], ["O", 0.2762, 0.3495, 0.7474], ["Ca", 0.8104, 0.491, 0.6347], ["O", 0.5209, 0.1611, 0.7138], ["O", 0.2885, 0.1198, 0.612], ["O", 0.6179, 0.802, 0.963], ["Ca", 0.8227, 0.8347, 0.6384], ["O", 0.519, 0.5608, 0.6102], ["O", 0.4861, 0.6866, 0.9181], ["O", 0.3487, 0.6734, 0.6098], ["O", 0.99, 0.3774, 0.8849], ["Ca", 0.0504, 0.2013, 0.8821], ["Ca", 0.9197, 0.2189, 0.6784], ["Ca", 0.7011, 0.2155, 0.7411], ["O", 0.4174, 0.9108, 0.6869], ["O", 0.7394, 0.8317, 0.8083], ["Si", 0.3468, 0.646, 0.8453], ["O", 0.1969, 0.4984, 0.8481], ["Si", 0.4243, 0.0606, 0.6896], ["O", 0.9996, 0.8506, 0.7002], ["O", 0.1087, 0.7397, 0.8619], ["O", 0.1755, 0.844, 0.6095], ["O", 0.9908, 0.8406, 0.8103], ["Si", 0.3799, 0.5541, 0.6228], ["O", 0.5633, 0.9947, 0.8095], ["O", 0.3543, 0.7033, 0.8145], ["O", 0.4688, 0.5156, 0.9615], ["O", 0.408, 0.5955, 0.6552], ["O", 0.0549, 0.1065, 0.8051], ["O", 0.8192, 0.1542, 0.6114], ["Si", 0.6868, 0.0118, 0.6232], ["Si", 0.2473, 0.0874, 0.872], ["Si", 0.1066, 0.3162, 0.7442], ["O", 0.9835, 0.46, 0.9636], ["Si", 0.3861, 0.2086, 0.8223], ["O", 0.5369, 0.138, 0.9204], ["Ca", 0.3479, 0.8972, 0.8251], ["O", 0.7352, 0.7529, 0.6826], ["O", 0.9024, 0.4001, 0.6624], ["Ca", 0.418, 0.3426, 0.9297], ["Si", 0.5956, 0.1471, 0.7987], ["O", 0.0083, 0.143, 0.7438], ["O", 0.5347, 0.9912, 0.6134], ["O", 0.5501, 0.4508, 0.7476], ["O", 0.3848, 0.3284, 0.8047], ["Ca", 0.5558, 0.8211, 0.7839], ["Ca", 0.5389, 0.5225, 0.678], ["Si", 0.7924, 0.6071, 0.9264], ["Si", 0.0501, 0.4765, 0.6463], ["O", 0.8117, 0.8844, 0.7292], ["Ca", 0.2443, 0.5445, 0.6893], ["O", 0.528, 0.202, 0.8231], ["O", 0.8888, 0.5409, 0.9165], ["Si", 0.5166, 0.1556, 0.9522], ["O", 0.8403, 0.6822, 0.6136], ["O", 0.5123, 0.1378, 0.7709], ["O", 0.0964, 0.0202, 0.854], ["O", 0.4395, 0.5767, 0.7169], ["O", 0.7609, 0.2429, 0.7952], ["O", 0.9937, 0.26, 0.8383], ["Ca", 0.1821, 0.2318, 0.6402], ["O", 0.9539, 0.1302, 0.9196], ["Si", 0.1171, 0.9908, 0.684], ["Si", 0.5223, 0.2896, 0.6466], ["Si", 0.0194, 0.4057, 0.8527], ["O", 0.1466, 0.9421, 0.654], ["O", 0.3607, 0.7762, 0.8652]]}, "definitions": "The barrier for holes is the channel's valence edge less the insulator's, and that for electrons is the insulator's conduction edge less the channel's. By our own rule, the glass's valence edge passes over one filled level for every 20 anions, which in oxides usually puts it 0.2 to 0.7 eV under the highest, and with nitrogen can put it further. Its conduction edge passes over up to as many empty levels that are spread over fewer than ten atoms.", "run_times": ["r²SCAN and HSE06 on the channel's crystal (4 atoms): 11 s on 16 vCPUs (Intel Xeon).", "melt, quench and vibrations of the glass with PET-MAD, 6 runs (115 atoms): 2,171 to 2,565 s each on 4 vCPUs (AMD EPYC).", "r²SCAN relaxation of the glass in the DFT code, 6 runs (115 atoms): 167 to 772 s each on 16 vCPUs (AMD EPYC, Intel Xeon).", "levels of the glass in the DFT code, once with HSE06 and twice with dielectric-dependent PBE0, 6 runs (115 atoms): 275 to 864 s each on 16 vCPUs (AMD EPYC, Intel Xeon).", "melt and quench of the insulator on the channel with PET-MAD, 10 runs (297 atoms): 1,211 to 1,948 s each on 16 vCPUs (AMD EPYC).", "r²SCAN relaxation of the stack in the DFT code, 10 runs (387 atoms): 378 to 1,116 s each on 16 vCPUs (AMD EPYC, Intel Xeon)."]}